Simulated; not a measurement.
{"formula": "Na6Ni3MnSb2O12", "space_group": "P2", "property": "orbital make-up of the electronic states", "method": {"name": "r²SCAN+U (U = 2.4 eV on Ni and 1.7 eV on Mn), with Löwdin's projections of the states", "program": "our DFT code", "known_error": "In our tests on eleven compounds of Cr to Ni, VASP's U, which acts on other orbitals than our DFT code's, gave the d states 1 to 9 points more of the valence edge, in one made the lowest empty state another band's, and moved the d states' centre up by up to 0.4 eV and the anion's p down by up to 0.6 in the five where those were compared, while another choice of orbitals often changes a share by 10 to 60% of itself."}, "notes": ["Our DFT code projects the states on free atoms' orbitals, made orthogonal by Löwdin's method, and our own script averages over energy, so counts and shares are approximate.", "A shell's centre is the mean energy of the middle 80% of its filled states, over all its element's atoms, and its marks are the means around their 10% and 90% points. Its count includes its share of the bonds, so a formally empty shell has one too.", "What a shell has below the lowest energy that is counted, as in the 2s bands of N, O and F, is left out, so its count can be short.", "Energies are from the valence-band top, and states are counted down to −12 eV, or −17 for Sb 5s. A shell may have gaps between its marks, so its centre is a mean and needn't be a level. Weight in a distant band can pull a mark far out, and the centre too.", "The U lowers the filled states of the shell that it acts on and raises the empty ones, so these figures depend on its size.", "The shares of the highest filled and the lowest empty state are means over any states that are degenerate with them. Those within 0.3 eV can differ, since a flatter band nearby can outweigh that state.", "These states are calculated without spin–orbit coupling, which would split Sb 5p.", "The remaining notes are on the crystal's structure and ground state.", "In our tests on oxides, the gap in r²SCAN with a U missed measured ones by 0.5 eV on average, and was about as often too wide as too narrow.", "r²SCAN+U can choose the wrong magnetic order, or give one to a crystal that really has none."], "caution": "Some of these results are doubtful; see the notes after them.", "structure": {"cell": {"a": 5.354, "b": 9.271, "c": 5.627, "beta": 108.5}, "sites": [["Na", "1a", 0, 0, 0], ["Na", "1a", 0, 0.3206, 0], ["Na", "1a", 0, 0.649, 0], ["Na", "1c", 0.5, 0.1487, 0], ["Na", "1c", 0.5, 0.4955, 0], ["Na", "1c", 0.5, 0.8271, 0], ["Ni", "1b", 0, 0.1576, 0.5], ["Ni", "1b", 0, 0.4888, 0.5], ["Ni", "1d", 0.5, 0.9911, 0.5], ["Mn", "1d", 0.5, 0.6575, 0.5], ["Sb", "1b", 0, 0.8269, 0.5], ["Sb", "1d", 0.5, 0.3208, 0.5], ["O", "2e", 0.2186, 0.6672, 0.709], ["O", "2e", 0.2286, 0.9843, 0.7039], ["O", "2e", 0.2423, 0.8295, 0.2919], ["O", "2e", 0.2514, 0.3231, 0.7035], ["O", "2e", 0.2694, 0.4759, 0.2916], ["O", "2e", 0.2734, 0.1634, 0.296]], "relaxed_in": "r²SCAN+U (U = 2.4 eV on Ni and 1.7 eV on Mn)", "starting_structure": "a calculated one from the Materials Project"}, "values": {"filled_shells": {"Ni 3d": {"electrons_per_atom": 8.2, "centre_eV": -3.63, "lower_mark_eV": -6.0, "upper_mark_eV": -1.9}, "Mn 3d": {"electrons_per_atom": 5.2, "centre_eV": -2.41, "lower_mark_eV": -4.9, "upper_mark_eV": -0.1}, "Sb 5s": {"electrons_per_atom": 0.7, "centre_eV": -8.99, "lower_mark_eV": -9.1, "upper_mark_eV": -7.8}, "Sb 5p": {"electrons_per_atom": 1.1, "centre_eV": -5.86, "lower_mark_eV": -6.5, "upper_mark_eV": -3.8}, "O 2p": {"electrons_per_atom": 5.2, "centre_eV": -3.7, "lower_mark_eV": -6.2, "upper_mark_eV": -1.8}}, "shares_within_0.3_eV_of_the_valence_band_top_percent": {"Mn 3d": 51, "O 2p": 44, "Ni 3d": 1, "Sb 5p": 1, "the rest": 4}, "shares_within_0.3_eV_of_the_conduction_band_bottom_percent": {"O 2p": 18, "Sb 5s": 12, "Mn 3d": 1, "Ni 3d": 1, "the rest": 68}, "shares_of_the_highest_filled_state_percent": {"Mn 3d": 50, "O 2p": 47, "the rest": 2}, "shares_of_the_lowest_empty_state_percent": {"O 2p": 14, "Sb 5s": 11, "Ni 3d": 1, "the rest": 74}, "other_spins_edge_below_the_valence_band_top_eV": 1.2, "other_spins_edge_above_the_conduction_band_bottom_eV": 0.01, "top_and_bottom_have_opposite_spins": false}, "ground_state": {"method": "r²SCAN+U", "program": "our DFT code", "energy_above_hull_meV_per_atom": 4, "magnetic_order": "ferrimagnetic", "kind_of_order_is_decided_in_this_method": false}, "notes_on_the_results": {"notes": ["The rest of the states lies in shells that aren't named, such as most elements' outer s, or in no orbital, as between the atoms. At the conduction-band bottom it is so large that the named shells are a poor description. Most metals' empty p shells aren't projected on, so their neighbours' counts and shares take in part of that weight.", "The remaining notes are on the crystal's structure and ground state.", "The magnetic order is undecided, since the lowest states are too close to rank with confidence."]}, "run_times": {"this_property": ["Our DFT code, r²SCAN+U single point with density of states (24 atoms, 75 k-points, 726-point k-mesh for the density of states, spin-polarised): 5.3 min on 16 vCPUs (Intel Xeon)."]}}